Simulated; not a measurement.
{"formula": "Eu6UO12", "space_group": "R-3", "property": "magnetic ground state among collinear orders", "method": {"name": "r²SCAN", "program": "dft", "known_error": "On compounds whose moments are Eu's in our tests, it told rightly whether a magnet has a net moment or is an antiferromagnet in 40 of 65, gave a net moment to 25 of the 51 antiferromagnets, and gave moments to all 6 that have no magnetic order. Its competing phases and elements may have used any of our builds. Put on one zero, their energies agreed within 0.13 meV per atom in nine of ten, but about one magnetic run in fifty ended in another state."}, "notes": ["The moments are spins alone, and a site's is that within a sphere whose radius is about 0.4 of its atom's shortest bond.", "A label such as O1 counts that element's sites, in the structure's order.", "The values with spin–orbit coupling rest on a further run, with no atom moved and the spins started along c. All the others leave it out.", "r²SCAN puts Eu's filled 4f levels too high, which narrows the gap of a compound of divalent Eu or closes it, and its volume can be 5% too small. It also binds trivalent Eu too weakly, by about 0.6 eV for each Eu atom beyond its usual error, in our test against measurement.", "Beside the open 4f shell of trivalent Ce, Eu or Yb, the gap in r²SCAN usually opens at the 4f levels, and was 4 to 8 times too narrow in our tests on five oxides."], "caution": "Some of these results are doubtful; see the notes after them.", "structure": {"cell": {"a": 10.09, "c": 9.611}, "sites": [["Eu", "18f", 0.043, 0.2539, 0.6472], ["U", "3a", 0, 0, 0], ["O", "18f", 0.0317, 0.2235, 0.3998], ["O", "18f", 0.0412, 0.1955, 0.8907]], "relaxed_in": "r²SCAN", "starting_structure": "a guess, made by putting other elements into another crystal's structure, and relaxing or resizing it with learned potentials"}, "values": {"magnetic_order": "ferromagnetic", "kind_of_order_is_decided_in_this_method": true, "net_moment_μB_per_formula_unit": 36.0, "magnetisation_T": 1.49, "site_moments_μB": {"Eu": 5.96, "O1": -0.15, "O2": -0.04}, "with_spin_orbit": {"sizes_of_spin_moments_μB": {"Eu": 5.93, "O": {"from": 0.04, "to": 0.15}}, "net_spin_moment_μB_per_formula_unit": 35.86}, "without_it_on_the_same_k_points": {"sizes_of_spin_moments_μB": {"Eu": 5.96, "O": {"from": 0.04, "to": 0.15}}, "net_spin_moment_μB_per_formula_unit": 36.0}, "list_of_orders": [{"order": "parallel spins", "energy_meV_per_magnetic_atom": 0}, {"order": "spins opposed in 2/7 of the Eu–Eu pairs at 3.71 Å", "energy_meV_per_magnetic_atom": 5.5}, {"order": "spins opposed in 38% of the Eu–Eu pairs at 3.71 Å", "energy_meV_per_magnetic_atom": 9.0}, {"order": "spins opposed in 48% of the Eu–Eu pairs at 3.71 Å", "energy_meV_per_magnetic_atom": 9.3}]}, "ground_state": {"method": "r²SCAN", "program": "dft", "energy_above_hull_meV_per_atom": 0}, "notes_on_the_results": {"notes": ["By their coarse meshes of k-points, the list's energies can be several meV off.", "Its Eu has a moment of about 6 μB, which marks it as trivalent, or nearly so. The real trivalent ion has no moment in its ground state, since its orbital moment, which is left out here, cancels its spin. r²SCAN also puts its one empty majority-spin 4f level at or just above the Fermi level, which closes any real gap or makes it far too narrow.", "This is the lowest state found from ten collinear starts. The list's distances and energies, per Eu, are from rougher runs with fewer k-points, on the structure relaxed from parallel spins. With the full k-points, and relaxed only where that promised a gain, the best other state of short period (spins opposed in 38% of the pairs at 3.71 Å) lies 9.0 meV per Eu higher. An order that turns over less often, as with two layers up and two down, or unevenly, as with one spin in four, lies closer to parallel spins, at +5.6 meV per Eu with the full k-points, but isn't counted as the best other state. The list leaves out further states, from +10.6 up."]}}